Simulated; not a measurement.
{"material": "amorphous SiO₂/largely crystalline HfO₂ with an oxide layer of 50% Sc and 50% Sr", "family": "dipole layers between amorphous silica and largely crystalline hafnia", "design": {"dopant": "Sr", "codopant": "Sc", "share": 50}, "added_cations_1e14_per_cm2": {"Sc": 3.63, "Sr": 3.63}, "method": "Learned potentials made this structure. NEP89 quenched the two films, and PET-MAD relaxed them, and then, with every mass set to 25 u, melted the middle of the stack at 5000 K, held it at 3200 K for 4.5 ps, cooled it to 1400 K in 9 ps and then to 100 K, and relaxed it. r²SCAN at 500 eV (PAW, Γ point, dipole correction) then relaxed it for up to 12 steps, towards 0.12 eV/Å. Atoms tagged 0 stayed where the potentials put them, and those tagged 2 moved as one body. The undoped stacks' and crystalline oxides' values were calculated beforehand in the DFT code, with the same PAW files. A threshold shift is the vacuum step of a blank, which is the same stack with a layer of HfO₂, less this stack's.", "check_against_measurements": "This method missed its check: for six elements, differences between mean shifts were 0.32 V off, where 0.25 was allowed and predicting no change gives 0.44. That supports a large change's direction, and not its size. The other quantities are unchecked. Measured with Sc alone, in other stacks: −0.05 V for a whole film of its oxide, with fixed charge taken out (Adachi et al., ECS Transactions 11(4), 157, 2007). Measured with Sr alone, in other stacks: the most negative of five caps of unknown dose (Kirsch et al., Applied Physics Letters, 2008), whose shifts were 0.25 to 0.6 V in size (Sivasubramani et al., VLSI Symposium 2007).", "limits": "There is no silicon channel, gate metal or fixed charge, and the layer was put at the interface by hand. The potentials have no explicit long-range electrostatics. PET-MAD's energies favour large dipoles more than r²SCAN's do, so it probably exaggerates differences between layers. The slab's free faces can set its gap. The melt's height is fixed by an assumed volume for each oxide, which the added thickness mostly repeats.", "note": "This is one small glass. Its step scatters from glass to glass by 0.6 to 1.2 V, depending on the layer, so only the mean of many is a prediction. A state's shares are as the DFT code divides it among the atoms, and another division would give other shares.", "zero_of_the_shifts": "The blank only adds HfO₂ to HfO₂, which should shift nothing, yet its vacuum step lies 0.26 ± 0.05 V from that of the stack with no layer, for an unknown cause. So the zero of these shifts is unsure by about that much, and those from the blank were mostly more negative than the measured ones.", "threshold_shift_of_all_cells_V": {"mean": -0.715, "standard_error": 0.079, "cells": 128, "mean_from_the_stack_with_no_layer": -0.45}, "r2SCAN": {"vacuum_step_hafnia_less_silica_eV": -2.845, "slab_gap_eV": 2.666, "highest_filled_state_shares": {"O": 0.94, "Si": 0.05, "Hf": 0.0, "Sr": 0.01, "Sc": 0.0}, "lowest_empty_state_shares": {"O": 0.4, "Si": 0.0, "Hf": 0.6, "Sr": 0.0, "Sc": 0.0}, "threshold_shift_V": 1.549, "largest_force_left_eV_per_angstrom": 0.117, "dopants": {"Sc": {"effective_coordination_number": 4.76, "oxygen_bond_angstrom": 2.077, "share_of_its_oxygens_on_Si": 0.28, "share_of_its_oxygens_on_Hf": 0.72}, "Sr": {"effective_coordination_number": 4.43, "oxygen_bond_angstrom": 2.49, "share_of_its_oxygens_on_Si": 0.6, "share_of_its_oxygens_on_Hf": 0.45}}, "Si_O_Si_bridges": 43, "oxygens_on_one_Si": 10, "O_O_bonds": 0}, "structure_from_the_learned_potentials": {"cell_angstrom": [10.5, 10.5, 29.0], "elements": "O O Si O O O O Si O O O Si O O O Si O Si Si O O O O O O O Si O Si Si O O O Si O O Si O Si O Si O O O O Si O O Si O Si O O O O Si O O Si O O Si Si O O Si Si O Si Si O O O O Hf O O O O O O O O O Hf Hf O Hf Hf O O Hf O Hf O O O Hf O Hf Hf O O O O O O Hf Hf O O O Hf Hf O O Hf O Hf O O Hf O O O Hf O O O O Hf Hf O Hf O O O Hf O O O O Hf Hf O O O Sr Sc Sr O Sc O Sc O Sr O O O Sc O Sr", "tags": "100010011000011001001011001001101010111110011001111100111000010011110011221211122212221211122112112121212221221112121211222212211112221121112121111111111111111111", "positions_angstrom": [[6.369, 9.175, 9.947], [10.329, 9.98, 5.512], [3.38, 1.358, 6.215], [6.757, 5.049, 8.409], [0.688, 9.434, 10.056], [6.169, 8.656, 5.712], [4.841, 9.188, 7.894], [3.648, 8.213, 11.516], [5.555, 2.617, 13.67], [3.032, 5.545, 5.287], [8.821, 7.913, 5.588], [7.364, 7.682, 6.255], [7.902, 3.769, 6.44], [8.117, 7.552, 10.612], [3.061, 1.953, 10.367], [0.332, 0.782, 6.33], [10.494, 8.426, 7.62], [4.167, 2.085, 9.205], [10.331, 9.633, 8.709], [9.469, 2.91, 8.436], [9.209, 4.47, 10.748], [4.723, 3.605, 9.036], [5.692, 4.85, 10.989], [5.199, 0.864, 9.587], [10.488, 4.592, 6.732], [1.016, 7.548, 5.321], [10.177, 3.671, 9.743], [3.54, 8.05, 5.949], [9.413, 3.357, 6.875], [4.256, 5.253, 11.623], [0.187, 4.688, 13.04], [0.295, 0.471, 7.934], [0.633, 2.734, 10.68], [10.304, 8.426, 5.99], [2.942, 4.312, 11.352], [1.853, 0.997, 5.895], [0.812, 9.084, 11.638], [7.711, 8.423, 13.383], [2.142, 2.909, 11.277], [6.401, 4.69, 15.04], [1.745, 0.924, 13.555], [9.912, 2.078, 6.008], [6.963, 6.157, 5.952], [7.085, 2.851, 10.026], [0.773, 4.747, 9.179], [3.625, 4.202, 6.053], [1.872, 6.428, 7.452], [2.063, 8.14, 11.922], [7.689, 8.479, 9.347], [3.725, 9.205, 10.214], [6.199, 4.079, 9.632], [1.054, 10.449, 12.491], [3.558, 1.579, 7.822], [3.666, 2.724, 5.363], [3.826, 3.573, 15.224], [4.978, 9.758, 9.391], [4.581, 8.686, 12.675], [4.324, 0.111, 5.748], [2.386, 6.914, 5.969], [5.187, 4.408, 6.42], [7.48, 7.823, 7.855], [8.529, 7.653, 12.206], [4.714, 9.126, 6.293], [2.556, 3.998, 7.276], [9.999, 8.345, 12.18], [9.246, 4.639, 12.389], [5.083, 4.107, 14.304], [2.108, 2.329, 12.808], [6.7, 4.818, 6.798], [1.29, 4.928, 7.688], [8.53, 6.108, 12.745], [8.774, 9.683, 9.161], [6.304, 5.695, 23.649], [1.054, 8.449, 21.888], [6.449, 3.254, 17.978], [1.045, 5.721, 21.697], [6.359, 4.453, 20.062], [0.957, 2.048, 17.731], [6.023, 1.757, 19.298], [4.558, 8.451, 21.876], [4.556, 0.476, 21.691], [6.304, 0.445, 23.644], [7.894, 4.757, 17.897], [2.801, 5.696, 23.643], [9.806, 9.569, 22.186], [8.052, 1.732, 23.281], [8.378, 7.535, 18.715], [8.053, 6.981, 23.278], [0.965, 0.858, 19.604], [3.512, 1.431, 16.963], [1.203, 4.576, 17.865], [4.554, 1.734, 23.275], [4.552, 3.199, 21.886], [4.519, 0.448, 19.596], [2.883, 1.76, 19.6], [9.804, 8.134, 23.713], [6.497, 7.971, 16.367], [8.079, 0.792, 19.577], [6.302, 8.136, 23.7], [6.466, 8.565, 18.207], [4.553, 6.986, 23.27], [5.765, 10.324, 15.167], [6.301, 2.886, 23.71], [6.362, 9.848, 20.083], [1.05, 3.196, 21.885], [9.801, 5.692, 23.649], [8.06, 8.446, 21.888], [9.71, 8.85, 17.958], [9.799, 4.316, 22.178], [9.8, 2.884, 23.706], [6.012, 6.876, 19.266], [2.767, 4.494, 20.071], [7.888, 5.822, 19.564], [2.8, 4.317, 22.178], [0.704, 7.516, 18.632], [2.807, 8.135, 23.7], [2.555, 8.598, 18.305], [9.807, 0.443, 23.657], [9.856, 3.38, 17.967], [7.951, 10.024, 17.994], [2.801, 2.885, 23.705], [2.807, 9.568, 22.175], [8.059, 0.47, 21.7], [4.555, 5.721, 21.693], [3.12, 6.769, 18.931], [1.052, 1.732, 23.277], [2.808, 0.444, 23.642], [4.487, 5.228, 13.252], [4.557, 9.383, 18.268], [8.213, 2.193, 18.104], [4.556, 5.498, 19.577], [6.304, 4.317, 22.18], [8.05, 3.192, 21.886], [1.05, 6.983, 23.277], [9.751, 9.937, 19.969], [9.475, 3.607, 16.028], [8.051, 5.72, 21.696], [1.216, 5.752, 19.457], [9.301, 8.654, 16.082], [2.694, 9.75, 20.04], [1.049, 0.474, 21.696], [9.811, 4.891, 19.797], [6.31, 9.568, 22.175], [4.727, 1.466, 15.241], [8.304, 3.482, 13.037], [3.936, 6.693, 11.022], [0.958, 10.043, 18.015], [1.257, 3.821, 14.814], [1.863, 0.419, 16.308], [4.443, 8.349, 14.889], [8.122, 0.965, 14.304], [2.786, 3.066, 18.077], [2.568, 8.963, 16.396], [7.715, 9.701, 14.984], [0.82, 1.304, 14.835], [8.066, 6.364, 15.331], [4.577, 4.159, 18.086], [3.078, 0.413, 14.375], [9.884, 2.029, 19.833], [7.893, 2.814, 14.884], [6.266, 2.326, 16.296], [7.075, 1.548, 11.888]]}, "structure_after_r2SCAN": {"cell_angstrom": [10.5, 10.5, 29.0], "elements": "O O Si O O O O Si O O O Si O O O Si O Si Si O O O O O O O Si O Si Si O O O Si O O Si O Si O Si O O O O Si O O Si O Si O O O O Si O O Si O O Si Si O O Si Si O Si Si O O O O Hf O O O O O O O O O Hf Hf O Hf Hf O O Hf O Hf O O O Hf O Hf Hf O O O O O O Hf Hf O O O Hf Hf O O Hf O Hf O O Hf O O O Hf O O O O Hf Hf O Hf O O O Hf O O O O Hf Hf O O O Sr Sc Sr O Sc O Sc O Sr O O O Sc O Sr", "tags": "100010011000011001001011001001101010111110011001111100111000010011110011221211122212221211122112112121212221221112121211222212211112221121112121111111111111111111", "positions_angstrom": [[6.373, 9.201, 9.945], [10.329, 9.98, 5.512], [3.38, 1.358, 6.215], [6.757, 5.049, 8.409], [0.69, 9.361, 10.036], [6.169, 8.656, 5.712], [4.841, 9.188, 7.894], [3.64, 8.294, 11.494], [5.402, 2.518, 13.539], [3.032, 5.545, 5.287], [8.821, 7.913, 5.588], [7.364, 7.682, 6.255], [7.902, 3.769, 6.44], [8.115, 7.515, 10.533], [3.053, 1.955, 10.35], [0.332, 0.782, 6.33], [10.494, 8.426, 7.62], [4.168, 2.092, 9.194], [10.331, 9.633, 8.709], [9.469, 2.91, 8.436], [9.174, 4.495, 10.684], [4.723, 3.605, 9.036], [5.641, 4.935, 10.95], [5.205, 0.876, 9.59], [10.488, 4.592, 6.732], [1.016, 7.548, 5.321], [10.164, 3.69, 9.713], [3.54, 8.05, 5.949], [9.413, 3.357, 6.875], [4.198, 5.278, 11.59], [0.11, 4.711, 12.965], [0.295, 0.471, 7.934], [0.605, 2.733, 10.636], [10.304, 8.426, 5.99], [2.897, 4.335, 11.286], [1.853, 0.997, 5.895], [0.751, 9.077, 11.624], [7.626, 8.403, 13.222], [2.112, 2.928, 11.213], [6.27, 4.503, 15.01], [1.585, 0.947, 13.422], [9.912, 2.078, 6.008], [6.963, 6.157, 5.952], [7.058, 2.885, 10.063], [0.774, 4.762, 9.18], [3.625, 4.202, 6.053], [1.872, 6.428, 7.452], [2.091, 8.301, 12.037], [7.685, 8.495, 9.32], [3.694, 9.24, 10.168], [6.182, 4.107, 9.637], [0.805, 10.522, 12.379], [3.558, 1.579, 7.822], [3.666, 2.724, 5.363], [3.68, 3.448, 15.138], [4.977, 9.771, 9.375], [4.655, 8.79, 12.576], [4.324, 0.111, 5.748], [2.386, 6.914, 5.969], [5.187, 4.408, 6.42], [7.48, 7.823, 7.855], [8.491, 7.599, 12.124], [4.714, 9.126, 6.293], [2.556, 3.998, 7.276], [9.991, 8.232, 12.15], [9.17, 4.612, 12.316], [4.943, 3.982, 14.232], [2.042, 2.348, 12.742], [6.7, 4.818, 6.798], [1.29, 4.928, 7.688], [8.426, 6.063, 12.682], [8.772, 9.706, 9.167], [6.118, 5.563, 23.364], [0.868, 8.317, 21.604], [6.281, 3.158, 17.715], [0.859, 5.59, 21.412], [6.182, 4.329, 19.792], [0.811, 1.936, 17.521], [5.848, 1.631, 19.031], [4.372, 8.319, 21.592], [4.37, 0.344, 21.407], [6.118, 0.313, 23.36], [7.728, 4.662, 17.637], [2.615, 5.565, 23.358], [9.62, 9.437, 21.901], [7.866, 1.6, 22.997], [8.203, 7.429, 18.479], [7.867, 6.849, 22.994], [0.796, 0.735, 19.343], [3.404, 1.234, 16.839], [1.049, 4.468, 17.585], [4.368, 1.602, 22.99], [4.366, 3.068, 21.601], [4.331, 0.33, 19.277], [2.706, 1.643, 19.389], [9.618, 8.002, 23.429], [6.358, 7.791, 16.144], [7.884, 0.668, 19.295], [6.116, 8.004, 23.416], [6.302, 8.442, 17.949], [4.367, 6.854, 22.985], [5.583, 10.14, 15.075], [6.115, 2.754, 23.425], [6.186, 9.723, 19.803], [0.864, 3.065, 21.601], [9.615, 5.56, 23.364], [7.874, 8.314, 21.604], [9.548, 8.724, 17.719], [9.613, 4.184, 21.894], [9.614, 2.752, 23.422], [5.838, 6.75, 19.006], [2.589, 4.358, 19.794], [7.704, 5.71, 19.29], [2.614, 4.185, 21.894], [0.526, 7.376, 18.356], [2.621, 8.004, 23.415], [2.376, 8.457, 18.036], [9.621, 0.312, 23.373], [9.697, 3.267, 17.753], [7.784, 9.919, 17.697], [2.615, 2.753, 23.421], [2.621, 9.437, 21.89], [7.873, 0.338, 21.416], [4.369, 5.589, 21.408], [2.931, 6.623, 18.652], [0.866, 1.601, 22.993], [2.622, 0.313, 23.358], [4.406, 5.185, 13.232], [4.38, 9.215, 18.015], [8.046, 2.105, 17.879], [4.379, 5.384, 19.304], [6.118, 4.186, 21.895], [7.864, 3.061, 21.601], [0.864, 6.851, 22.993], [9.566, 9.8, 19.706], [9.338, 3.525, 15.836], [7.865, 5.588, 21.412], [1.049, 5.626, 19.173], [9.163, 8.498, 15.858], [2.514, 9.62, 19.767], [0.863, 0.342, 21.412], [9.642, 4.752, 19.53], [6.124, 9.437, 21.89], [4.597, 1.29, 15.061], [8.238, 3.436, 12.936], [3.834, 6.739, 11.068], [0.793, 9.919, 17.758], [1.142, 3.821, 14.728], [1.716, 0.304, 16.095], [4.302, 8.14, 14.702], [7.939, 0.849, 14.138], [2.643, 2.94, 17.845], [2.393, 8.811, 16.14], [7.55, 9.586, 14.841], [0.679, 1.318, 14.714], [7.966, 6.202, 15.198], [4.408, 4.042, 17.84], [2.892, 0.338, 14.21], [9.705, 1.883, 19.598], [7.754, 2.701, 14.704], [6.125, 2.123, 16.112], [7.007, 1.357, 11.729]]}, "run_times": ["melt and quench of 2 cells with the learned potential PET-MAD, 64 runs (162 atoms): 1,805 to 4,701 s each on 4 vCPUs (AMD EPYC, Intel Xeon).", "r²SCAN relaxation, 128 runs (162 atoms): 118 to 1,779 s each on 16 vCPUs (AMD EPYC, Intel Xeon).", "HSE06 single point, 4 runs (162 atoms): 430 to 992 s each on 16 vCPUs (AMD EPYC, Intel Xeon)."]}